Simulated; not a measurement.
{"formula": "CaAl2", "space_group": "Fd-3m", "property": "the elastic constants, and the bulk, shear and Young's moduli", "method": {"name": "small strains, starting from the crystal as relaxed in r²SCAN+D3", "program": "our DFT code", "run_in": "r²SCAN+D3", "as_run": ["Our DFT code strained the relaxed crystal, in r²SCAN+D3."], "in_general": "The cell is strained slightly along each independent direction, its atoms are relaxed, and the elastic constants are read from the stresses, in the ground state's own method and magnetic order. The moduli are Hill's means for a dense polycrystal at 0 K. They say how a perfect crystal gives at first, and nothing of when it yields or breaks. Our DFT code, VASP or ABINIT gives the forces and stresses, and our own scripts fit the constants to them. Outside our DFT code they also relax the atoms, and they correct VASP's stress for its cutoff."}, "notes": ["Our DFT code strained the relaxed crystal, in r²SCAN+D3."], "values": {"bulk_modulus_in_GPa": 63, "shear_modulus_in_GPa": 48, "Young's_modulus_in_GPa": 115}, "structure": {"origin_choice": 2, "cell": {"a": 7.932}, "sites": [["Ca", "8a", 0.125, 0.125, 0.125], ["Al", "16d", 0.5, 0.5, 0.5]], "relaxed_in": "r²SCAN+D3", "starting_structure": "a measured one from the Crystallography Open Database"}, "notes_on_the_results": {"notes": ["Elastic constants in GPa (atoms relaxed under strains of about 2%): C₁₁ = 129, C₁₂ = 30.5, C₄₄ = 47.2.", "A polycrystal, by Hill's mean: bulk modulus 63.2 GPa, shear modulus 48.0 GPa, Young's modulus 115 GPa, Poisson's ratio 0.20."]}, "run_times": {"this_calculation": ["Our DFT code, r²SCAN+D3 relaxation in a fixed cell for the elastic constants, 2 runs (6 atoms, 12×12×12 k-mesh): 8 s (2 steps) and 9 s (3 steps) on 16 vCPUs (AMD EPYC)."]}}